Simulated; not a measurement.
{"formula": "C9H12CuN2O7", "space_group": "P-1", "property": "electric field gradients and quadrupole couplings", "method": {"name": "r²SCAN+rVV10", "program": "dft", "known_error": "In our tests on 74 crystals, none a known magnet or with a U, 83 quadrupole couplings lay typically 10% from the measured ones, but small ones can be far off, and in four salts with nearly degenerate d orbitals Fe's Mössbauer splittings were mostly 1.6 to 3 times too large."}, "notes": ["The gradients are for atoms at rest. Vzz is the tensor's principal value of largest size. A coupling is the size of eQVzz/h, for the isotope's tabulated quadrupole moment Q (Stone, IAEA, INDC(NDS)-0833, 2021). A site's number counts its element's sites in the structure's order.", "The gradients are those of the magnetic state, whose order, uneven filling of the orbitals or slight distortion can give a site a gradient or an asymmetry that the structure's symmetry forbids. Where it makes a site's atoms differ, the largest is given. An NQR line leaves out the hyperfine field of that order, which would split it.", "Our tests had no ²H, and no ¹⁴N in a molecule. Where water or a CH₃, NH₃ or NH₄ group turns, a measured coupling is an average, and can be far smaller.", "The remaining notes are on the crystal's structure and ground state.", "r²SCAN binds monovalent Cu in oxides too weakly against divalent Cu and the metal, by about 0.1 eV for each Cu atom in our test against measurement. So it makes Cu₂O unstable against CuO and Cu, though the real one is stable.", "Without a U, the gap in r²SCAN+rVV10 of a compound with moments on an open d shell can be several times too narrow.", "r²SCAN+rVV10 can choose the wrong magnetic order, or give one to a crystal that really has none."], "caution": "Some of these results are doubtful; see the notes after them.", "values": {"sites": {"N1": {"Vzz_1e21_V_per_m2": -5.02, "asymmetry": 0.52, "isotope": "14N", "quadrupole_coupling_size_MHz": 2.48, "highest_NQR_line_MHz": 2.19}, "N2": {"Vzz_1e21_V_per_m2": -6.18, "asymmetry": 0.15, "isotope": "14N", "quadrupole_coupling_size_MHz": 3.05, "highest_NQR_line_MHz": 2.41}, "H1": {"Vzz_1e21_V_per_m2": 2.95, "asymmetry": 0.15, "isotope": "2H", "quadrupole_coupling_size_MHz": 0.204, "highest_NQR_line_MHz": 0.16}, "H2": {"Vzz_1e21_V_per_m2": 2.92, "asymmetry": 0.18, "isotope": "2H", "quadrupole_coupling_size_MHz": 0.201, "highest_NQR_line_MHz": 0.16}, "H3": {"Vzz_1e21_V_per_m2": 2.68, "asymmetry": 0.08, "isotope": "2H", "quadrupole_coupling_size_MHz": 0.185, "highest_NQR_line_MHz": 0.143}, "H4": {"Vzz_1e21_V_per_m2": 2.65, "asymmetry": 0.05, "isotope": "2H", "quadrupole_coupling_size_MHz": 0.183, "highest_NQR_line_MHz": 0.14}, "H5": {"Vzz_1e21_V_per_m2": 2.78, "asymmetry": 0.05, "isotope": "2H", "quadrupole_coupling_size_MHz": 0.192, "highest_NQR_line_MHz": 0.146}, "H6": {"Vzz_1e21_V_per_m2": 3.54, "asymmetry": 0.11, "isotope": "2H", "quadrupole_coupling_size_MHz": 0.245, "highest_NQR_line_MHz": 0.19}, "H7": {"Vzz_1e21_V_per_m2": 2.72, "asymmetry": 0.04, "isotope": "2H", "quadrupole_coupling_size_MHz": 0.188, "highest_NQR_line_MHz": 0.143}, "H8": {"Vzz_1e21_V_per_m2": 3.52, "asymmetry": 0.13, "isotope": "2H", "quadrupole_coupling_size_MHz": 0.243, "highest_NQR_line_MHz": 0.19}, "H9": {"Vzz_1e21_V_per_m2": 3.61, "asymmetry": 0.13, "isotope": "2H", "quadrupole_coupling_size_MHz": 0.249, "highest_NQR_line_MHz": 0.195}, "H10": {"Vzz_1e21_V_per_m2": 3.63, "asymmetry": 0.1, "isotope": "2H", "quadrupole_coupling_size_MHz": 0.251, "highest_NQR_line_MHz": 0.195}, "H11": {"Vzz_1e21_V_per_m2": 2.77, "asymmetry": 0.05, "isotope": "2H", "quadrupole_coupling_size_MHz": 0.192, "highest_NQR_line_MHz": 0.146}, "H12": {"Vzz_1e21_V_per_m2": 2.79, "asymmetry": 0.04, "isotope": "2H", "quadrupole_coupling_size_MHz": 0.193, "highest_NQR_line_MHz": 0.147}, "Cu": {"Vzz_1e21_V_per_m2": -13.4, "asymmetry": 0.33, "Vzz_axis": "at 81° to its shortest bond (to O)", "isotope": "63Cu", "quadrupole_coupling_size_MHz": 71.2, "highest_NQR_line_MHz": 36.2}, "C1": {"Vzz_1e21_V_per_m2": 3.47, "asymmetry": 0.31}, "C2": {"Vzz_1e21_V_per_m2": 3.37, "asymmetry": 0.2}, "C3": {"Vzz_1e21_V_per_m2": 0.76, "asymmetry": 0.8}, "C4": {"Vzz_1e21_V_per_m2": 3.77, "asymmetry": 0.34}, "C5": {"Vzz_1e21_V_per_m2": -2.15, "asymmetry": 0.93}, "C6": {"Vzz_1e21_V_per_m2": 4.16, "asymmetry": 0.1}, "C7": {"Vzz_1e21_V_per_m2": 3.88, "asymmetry": 0.37}, "C8": {"Vzz_1e21_V_per_m2": 3.54, "asymmetry": 0.15}, "C9": {"Vzz_1e21_V_per_m2": 3.18, "asymmetry": 0.89}, "O1": {"Vzz_1e21_V_per_m2": -12.7, "asymmetry": 0.51, "isotope": "17O", "quadrupole_coupling_size_MHz": 7.84, "highest_NQR_line_MHz": 2.25}, "O2": {"Vzz_1e21_V_per_m2": -14.0, "asymmetry": 0.78, "isotope": "17O", "quadrupole_coupling_size_MHz": 8.64, "highest_NQR_line_MHz": 2.37}, "O3": {"Vzz_1e21_V_per_m2": 10.4, "asymmetry": 0.92, "isotope": "17O", "quadrupole_coupling_size_MHz": 6.43, "highest_NQR_line_MHz": 1.72}, "O4": {"Vzz_1e21_V_per_m2": 10.4, "asymmetry": 0.87, "isotope": "17O", "quadrupole_coupling_size_MHz": 6.41, "highest_NQR_line_MHz": 1.73}, "O5": {"Vzz_1e21_V_per_m2": -12.6, "asymmetry": 0.88, "isotope": "17O", "quadrupole_coupling_size_MHz": 7.78, "highest_NQR_line_MHz": 2.1}, "O6": {"Vzz_1e21_V_per_m2": -12.7, "asymmetry": 0.53, "isotope": "17O", "quadrupole_coupling_size_MHz": 7.83, "highest_NQR_line_MHz": 2.24}, "O7": {"Vzz_1e21_V_per_m2": 10.2, "asymmetry": 0.8, "isotope": "17O", "quadrupole_coupling_size_MHz": 6.32, "highest_NQR_line_MHz": 1.73}}}, "structure": {"cell": {"a": 7.688, "b": 8.378, "c": 10.223, "alpha": 71.03, "beta": 84.02, "gamma": 66.08}, "sites": [["N", "2i", -0.0047, 0.0084, 0.1939], ["N", "2i", 0.4128, 0.5929, 0.2473], ["H", "2i", 0.0554, 0.8718, 0.8868], ["H", "2i", 0.0882, 0.0164, 0.7237], ["H", "2i", 0.0292, 0.7349, 0.4365], ["H", "2i", 0.0829, 0.3153, 0.1333], ["H", "2i", 0.1294, 0.3955, 0.2578], ["H", "2i", 0.1705, 0.2569, 0.8741], ["H", "2i", 0.2052, 0.4138, 0.5963], ["H", "2i", 0.2688, 0.0633, 0.487], ["H", "2i", 0.3729, 0.0161, 0.6241], ["H", "2i", 0.3486, 0.0964, 0.848], ["H", "2i", 0.3639, 0.66, 0.7071], ["H", "2i", 0.5107, 0.2162, 0.5225], ["Cu", "2i", 0.5017, 0.2872, 0.9327], ["C", "2i", 0.1652, 0.8876, 0.1807], ["C", "2i", 0.1648, 0.6438, 0.4097], ["C", "2i", 0.1868, 0.3549, 0.166], ["C", "2i", 0.1871, 0.5227, 0.0496], ["C", "2i", 0.2464, 0.7027, 0.2859], ["C", "2i", 0.2602, 0.466, 0.4967], ["C", "2i", 0.3654, 0.1815, 0.2072], ["C", "2i", 0.4319, 0.3541, 0.4564], ["C", "2i", 0.4962, 0.5777, 0.6698], ["O", "2i", 0.0628, 0.675, 0.0508], ["O", "2i", 0.2504, 0.0386, 0.5865], ["O", "2i", 0.2657, 0.9225, 0.0788], ["O", "2i", 0.3034, 0.5089, 0.9516], ["O", "2i", 0.2946, 0.229, 0.8311], ["O", "2i", 0.3752, 0.0693, 0.3246], ["O", "2i", 0.501, 0.1496, 0.1237]], "relaxed_in": "r²SCAN+rVV10", "starting_structure": "a measured one from the Crystallography Open Database"}, "ground_state": {"method": "r²SCAN+rVV10", "program": "dft", "energy_above_hull_meV_per_atom": 154, "magnetic_order": "ferromagnetic", "kind_of_order_is_decided_in_this_method": false}, "notes_on_the_results": {"notes": ["By Löwdin's projections, Cu's d orbitals hold 9.27 electrons, and dxy + dx²−y² − (dxz + dyz)/2 − dz² is −0.61, with z along the axis of Vzz. These counts move charge from anions to cations, so they compare only between sites with like neighbours, and to about 0.03 electron. A positive imbalance makes Vzz more positive, but uneven p orbitals, which aren't counted, often outweigh it.", "Where the asymmetry is near 1, Vzz's sign and axis say little.", "The remaining notes are on the crystal's structure and ground state.", "Its volume ends 7% smaller than in the measured structure from which it began. The calculation leaves out thermal and zero-point expansion.", "The magnetic order is undecided, since the lowest states are too close to rank with confidence."]}, "run_times": {"this_property": ["r²SCAN+rVV10 single point with electric field gradients (62 atoms, 80 k-points, spin-polarised): 2.5 min on 16 vCPUs (Intel Xeon).", "r²SCAN+rVV10 single point (62 atoms, 80 k-points, spin-polarised): 2.1 min on 16 vCPUs (Intel Xeon).", "Together these used 75 vCPU-minutes."]}}